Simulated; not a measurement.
{"formula": "AgSCN", "space_group": "Pnnm", "property": "infrared spectrum", "method": {"name": "r²SCAN, from the harmonic vibrations at Γ and the Born charges", "program": "dft", "known_error": "In our tests of r²SCAN on 200 measured infrared and Raman lines of 41 crystals, half of the frequencies were within 1.6% and nine in ten within 7%, soft ones worst, but no intensity was compared with a measurement."}, "notes": ["By symmetry, the optical modes are 8Ag + 8B1g + 4B2g + 4B3g, seen in Raman spectra alone; 3B1u + 7B2u + 7B3u, seen in infrared spectra alone; and 4Au, seen in neither.", "Only a few kinds of bond are examined in naming a mode's motion, so it may also stretch others.", "The lines are at their harmonic, transverse frequencies. Stability away from Γ wasn't calculated. Intensities are areas, averaged over directions and for a mole of the formula as it's written. A relative one has the largest as 100, and is null where symmetry forbids the line. Brackets give the direction of the field that is absorbed. Only the main shares of the kinetic energy are given.", "The remaining notes are on the crystal's structure and ground state.", "r²SCAN puts Cu's and Ag's filled d levels too high, so such a compound's gap is typically 0.6 to 1.1 eV too narrow, and can close."], "caution": "Some of these results are doubtful; see the notes after them.", "structure": {"cell": {"a": 6.939, "b": 11.259, "c": 4.143}, "sites": [["Ag", "4g", 0.1681, 0.1443, 0], ["C", "4g", 0.3461, 0.8719, 0], ["N", "4g", 0.2492, 0.9567, 0], ["S", "4g", 0.4777, 0.7498, 0]], "relaxed_in": "r²SCAN", "starting_structure": "a calculated one from the Materials Project"}, "values": {"infrared_active_lines": 17, "strongest_line_cm-1": 2162, "its_intensity_km_per_mol": 450, "total_intensity_km_per_mol": 746, "highest_polar_longitudinal_frequency_cm-1": 2179, "lines": [{"frequency_cm-1": 13, "symmetry": "B2g", "relative_intensity": null, "raman_active": true, "kinetic_energy": "Ag 83%, S 16%"}, {"frequency_cm-1": 22, "symmetry": "Au", "relative_intensity": null, "raman_active": false, "kinetic_energy": "Ag 90%"}, {"frequency_cm-1": 24, "symmetry": "B3g", "relative_intensity": null, "raman_active": true, "kinetic_energy": "Ag 86%"}, {"frequency_cm-1": 34, "symmetry": "Ag", "relative_intensity": null, "raman_active": true, "kinetic_energy": "Ag 92%"}, {"frequency_cm-1": 48, "symmetry": "B1g", "relative_intensity": null, "raman_active": true, "kinetic_energy": "Ag 99%"}, {"frequency_cm-1": 48, "symmetry": "B2u (∥ b)", "relative_intensity": 0, "raman_active": false, "kinetic_energy": "Ag 97%"}, {"frequency_cm-1": 54, "symmetry": "Ag", "relative_intensity": null, "raman_active": true, "kinetic_energy": "Ag 69%, S 18%"}, {"frequency_cm-1": 58, "symmetry": "B1u (∥ c)", "relative_intensity": 5, "raman_active": false, "kinetic_energy": "N 56%, Ag 24%, C 19%"}, {"frequency_cm-1": 60, "symmetry": "B3u (∥ a)", "relative_intensity": 7, "raman_active": false, "kinetic_energy": "Ag 47%, N 23%, S 18%"}, {"frequency_cm-1": 75, "symmetry": "B2g", "relative_intensity": null, "raman_active": true, "kinetic_energy": "N 80%, C 16%", "motion": "turns SCN groups"}, {"frequency_cm-1": 76, "symmetry": "B3g", "relative_intensity": null, "raman_active": true, "kinetic_energy": "N 69%, C 21%", "motion": "shifts SCN groups"}, {"frequency_cm-1": 86, "symmetry": "B1g", "relative_intensity": null, "raman_active": true, "kinetic_energy": "Ag 82%"}, {"frequency_cm-1": 89, "symmetry": "Au", "relative_intensity": null, "raman_active": false, "kinetic_energy": "N 81%", "motion": "turns SCN groups"}, {"frequency_cm-1": 95, "symmetry": "B3u (∥ a)", "relative_intensity": 2, "raman_active": false, "kinetic_energy": "Ag 68%, N 27%"}, {"frequency_cm-1": 103, "symmetry": "B2u (∥ b)", "relative_intensity": 0, "raman_active": false, "kinetic_energy": "N 64%, C 21%, S 15%", "motion": "shifts SCN groups"}, {"frequency_cm-1": 112, "symmetry": "Ag", "relative_intensity": null, "raman_active": true, "kinetic_energy": "N 49%, S 22%, C 21%", "motion": "shifts SCN groups"}, {"frequency_cm-1": 135, "symmetry": "B2g", "relative_intensity": null, "raman_active": true, "kinetic_energy": "S 73%, Ag 17%", "motion": "shifts SCN groups"}, {"frequency_cm-1": 137, "symmetry": "Ag", "relative_intensity": null, "raman_active": true, "kinetic_energy": "S 75%, N 17%", "motion": "turns SCN groups"}, {"frequency_cm-1": 138, "symmetry": "B1g", "relative_intensity": null, "raman_active": true, "kinetic_energy": "N 67%, C 18%"}, {"frequency_cm-1": 150, "symmetry": "B1u (∥ c)", "relative_intensity": 1, "raman_active": false, "kinetic_energy": "S 73%, N 16%", "motion": "turns SCN groups"}, {"frequency_cm-1": 153, "symmetry": "B3u (∥ a)", "relative_intensity": 0, "raman_active": false, "kinetic_energy": "S 82%"}, {"frequency_cm-1": 163, "symmetry": "Au", "relative_intensity": null, "raman_active": false, "kinetic_energy": "S 79%", "motion": "shifts SCN groups"}, {"frequency_cm-1": 174, "symmetry": "B3g", "relative_intensity": null, "raman_active": true, "kinetic_energy": "S 81%", "motion": "turns SCN groups"}, {"frequency_cm-1": 184, "symmetry": "B2u (∥ b)", "relative_intensity": 6, "raman_active": false, "kinetic_energy": "S 46%, Ag 35%", "motion": "shifts SCN groups"}, {"frequency_cm-1": 194, "symmetry": "B1g", "relative_intensity": null, "raman_active": true, "kinetic_energy": "S 81%", "motion": "shifts SCN groups"}, {"frequency_cm-1": 216, "symmetry": "Ag", "relative_intensity": null, "raman_active": true, "kinetic_energy": "S 32%, N 28%, Ag 22%", "motion": "shifts SCN groups"}, {"frequency_cm-1": 216, "symmetry": "B1g", "relative_intensity": null, "raman_active": true, "kinetic_energy": "S 52%, N 20%, Ag 18%", "motion": "shifts SCN groups"}, {"frequency_cm-1": 220, "symmetry": "B2u (∥ b)", "relative_intensity": 2, "raman_active": false, "kinetic_energy": "S 73%, N 21%", "motion": "turns SCN groups"}, {"frequency_cm-1": 223, "symmetry": "B3u (∥ a)", "relative_intensity": 0, "raman_active": false, "kinetic_energy": "N 35%, S 35%, Ag 15%"}, {"frequency_cm-1": 443, "symmetry": "B2g", "relative_intensity": null, "raman_active": true, "kinetic_energy": "C 73%, N 20%", "motion": "bends SCN groups"}, {"frequency_cm-1": 444, "symmetry": "B3g", "relative_intensity": null, "raman_active": true, "kinetic_energy": "C 75%, N 18%", "motion": "bends SCN groups"}, {"frequency_cm-1": 444, "symmetry": "B1u (∥ c)", "relative_intensity": 0, "raman_active": false, "kinetic_energy": "C 73%, N 20%", "motion": "bends SCN groups"}, {"frequency_cm-1": 444, "symmetry": "Au", "relative_intensity": null, "raman_active": false, "kinetic_energy": "C 75%, N 18%", "motion": "bends SCN groups"}, {"frequency_cm-1": 447, "symmetry": "B3u (∥ a)", "relative_intensity": 0, "raman_active": false, "kinetic_energy": "C 75%, N 19%", "motion": "bends SCN groups"}, {"frequency_cm-1": 449, "symmetry": "B2u (∥ b)", "relative_intensity": 0, "raman_active": false, "kinetic_energy": "C 74%, N 20%", "motion": "bends SCN groups"}, {"frequency_cm-1": 454, "symmetry": "Ag", "relative_intensity": null, "raman_active": true, "kinetic_energy": "C 74%, N 19%", "motion": "bends SCN groups"}, {"frequency_cm-1": 455, "symmetry": "B1g", "relative_intensity": null, "raman_active": true, "kinetic_energy": "C 74%, N 20%", "motion": "bends SCN groups"}, {"frequency_cm-1": 775, "symmetry": "B2u (∥ b)", "relative_intensity": 3, "raman_active": false, "kinetic_energy": "S 39%, N 39%, C 22%", "motion": "stretches C–S"}, {"frequency_cm-1": 775, "symmetry": "B1g", "relative_intensity": null, "raman_active": true, "kinetic_energy": "N 39%, S 39%, C 22%", "motion": "stretches C–S"}, {"frequency_cm-1": 777, "symmetry": "B3u (∥ a)", "relative_intensity": 0, "raman_active": false, "kinetic_energy": "S 39%, N 39%, C 22%", "motion": "stretches C–S"}, {"frequency_cm-1": 779, "symmetry": "Ag", "relative_intensity": null, "raman_active": true, "kinetic_energy": "S 39%, N 39%, C 22%", "motion": "stretches C–S"}, {"frequency_cm-1": 2162, "symmetry": "B2u (∥ b)", "relative_intensity": 100, "raman_active": false, "kinetic_energy": "C 59%, N 40%", "motion": "stretches C–N"}, {"frequency_cm-1": 2167, "symmetry": "Ag", "relative_intensity": null, "raman_active": true, "kinetic_energy": "C 59%, N 40%", "motion": "stretches C–N"}, {"frequency_cm-1": 2172, "symmetry": "B3u (∥ a)", "relative_intensity": 38, "raman_active": false, "kinetic_energy": "C 59%, N 40%", "motion": "stretches C–N"}, {"frequency_cm-1": 2176, "symmetry": "B1g", "relative_intensity": null, "raman_active": true, "kinetic_energy": "C 59%, N 40%", "motion": "stretches C–N"}]}, "ground_state": {"method": "r²SCAN", "program": "dft", "energy_above_hull_meV_per_atom": 276, "magnetic_order": "none"}, "notes_on_the_results": {"notes": ["The Born charges, as means over directions and each element's atoms, are 1.08 for Ag, 0.58 for C, −0.93 for N and −0.73 for S. A line's dipole needn't follow from the mean Born charges, since their principal values run from −0.22 to 2.17 for C, from −1.80 to −0.32 for N and from −1.26 to −0.44 for S.", "The lowest vibration at Γ, at 13 cm⁻¹, is too near zero to tell whether the crystal would distort.", "The remaining notes are on the crystal's structure and ground state.", "Another structure of this formula, a measured one (COD 8100412) in space group C2/c, lies 7 meV per atom below the crystal."]}, "run_times": {"this_property": ["r²SCAN DFPT Γ-point phonons, permittivity and Born charges with their ground state (16 atoms, 48 k-points, further k-points of its own for the field's response): 54 s on 16 vCPUs (AMD EPYC)."]}}